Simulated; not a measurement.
{"formula": "K3La3PaS8", "space_group": "R-3m", "property": "orbital make-up of the electronic states", "method": {"name": "r²SCAN+rVV10, with Löwdin's projections of the states", "program": "our DFT code", "known_error": "In our tests on 61 crystals, our DFT code and VASP agreed within 0.05 eV on a centre and 1 point on a share nine times in ten, but another choice of orbitals often changes a share by 10 to 60% of itself, and typically moves a centre by 0.1 eV, or by 0.3 for an early metal's d and 0.7 for a metal's p."}, "notes": ["Our DFT code projects the states on free atoms' orbitals, made orthogonal by Löwdin's method, and our own script averages over energy, so counts and shares are approximate.", "A shell's centre is the mean energy of the middle 80% of its filled states, over all its element's atoms, and its marks are the means around their 10% and 90% points. Its count includes its share of the bonds, so a formally empty shell has one too.", "Energies are from the valence-band top, and states are counted down to −12 eV, or −17 for K 3p, La 5d, Pa 6d and S 3p. A shell may have gaps between its marks, so its centre is a mean and needn't be a level. Weight in a distant band can pull a mark far out, and the centre too.", "In reality the 5f states of Pa are much changed by spin–orbit coupling and by correlation, which are left out, so their figures are only a rough guide.", "The shares of the highest filled and the lowest empty state are means over any states that are degenerate with them. Those within 0.3 eV can differ, since a flatter band nearby can outweigh that state.", "The rest of the states lies in shells that aren't named, such as most elements' outer s, or in no orbital, as between the atoms. Most metals' empty p shells aren't projected on, so their neighbours' counts and shares take in part of that weight.", "The d shells of La and Pa are wide enough to take in part of the neighbours' states, so their weight in the filled states can be too high.", "The f shell of La is empty in the free atom, so its count is mixed in from other states, and its weight in the filled states depends much on the projection.", "r²SCAN puts the empty f levels of La too low, so their share of the lowest empty states can be too high.", "The remaining notes are on the crystal's structure and ground state.", "Few compounds of Pa have been made, so a missing competing phase is likelier than usual.", "A partly filled 5f shell has several states in r²SCAN, and a calculation can end in one that is up to 0.1 eV per atom above the lowest, with another gap and another ranking of the magnetic orders.", "r²SCAN puts the filled 5f levels of protactinium too high and the empty ones too low, so the real gap may be much wider than r²SCAN's.", "With spin–orbit coupling a gap in r²SCAN+rVV10 is usually too narrow, so it needn't be nearer the real one than the gap without.", "r²SCAN+rVV10 can choose the wrong magnetic order, or give one to a crystal that really has none."], "caution": "The crystal's structure or ground state is in some doubt; see the notes after the results.", "structure": {"cell": {"a": 8.465, "c": 21.909}, "sites": [["K", "9d", 0.5, 0, 0.5], ["La", "9e", 0.5, 0, 0], ["Pa", "3a", 0, 0, 0], ["S", "6c", 0, 0, 0.263], ["S", "18h", 0.1584, 0.8416, 0.0673]], "relaxed_in": "r²SCAN+rVV10", "starting_structure": "a calculated one from the Alexandria database"}, "values": {"filled_shells": {"K 3p": {"electrons_per_atom": 6.0, "centre_eV": -14.71, "lower_mark_eV": -14.8, "upper_mark_eV": -14.5}, "La 5d": {"electrons_per_atom": 1.7, "centre_eV": null, "lower_mark_eV": null, "upper_mark_eV": -3.0}, "La 4f": {"electrons_per_atom": 0.2, "centre_eV": -2.86, "lower_mark_eV": -3.8, "upper_mark_eV": -2.5}, "Pa 6d": {"electrons_per_atom": 2.4, "centre_eV": null, "lower_mark_eV": null, "upper_mark_eV": -3.4}, "Pa 5f": {"electrons_per_atom": 1.8, "centre_eV": -1.28, "lower_mark_eV": -3.3, "upper_mark_eV": 0.0}, "S 3p": {"electrons_per_atom": 4.7, "centre_eV": -3.36, "lower_mark_eV": -4.3, "upper_mark_eV": -2.6}}, "shares_within_0.3_eV_of_the_valence_band_top_percent": {"Pa 5f": 95, "La 5d": 2, "S 3p": 1, "La 4f": 1, "the rest": 1}, "shares_within_0.3_eV_of_the_conduction_band_bottom_percent": {"Pa 5f": 40, "La 5d": 36, "Pa 6d": 7, "S 3p": 6, "La 4f": 4, "the rest": 7}, "shares_of_the_highest_filled_state_percent": {"Pa 5f": 99, "La 4f": 1}, "shares_of_the_lowest_empty_state_percent": {"La 5d": 54, "Pa 6d": 23, "S 3p": 10, "the rest": 12}, "other_spins_edge_below_the_valence_band_top_eV": 2.42, "other_spins_edge_above_the_conduction_band_bottom_eV": 0.08, "top_and_bottom_have_opposite_spins": false}, "ground_state": {"method": "r²SCAN+rVV10", "program": "our DFT code", "energy_above_hull_meV_per_atom": 36, "magnetic_order": "ferromagnetic", "kind_of_order_is_decided_in_this_method": false}, "notes_on_the_results": {"notes": ["Part of La 5d lies far down, among the s bands, which pull its lower mark down to −12.7 eV, and can pull its centre too, which comes out at −4.60 eV, so neither is given as a value.", "Part of Pa 6d lies far down, among the s bands, which pull its lower mark down to −13.1 eV, and can pull its centre too, which comes out at −5.36 eV, so neither is given as a value.", "The highest energy at which K 3p holds most of the states is −14.59 eV, and the next band begins 0.95 eV above that.", "The remaining notes are on the crystal's structure and ground state.", "The ground state's moments on protactinium are the spins alone, without the orbital moments that spin–orbit coupling brings. The real moments on protactinium, and their order, may be quite different, or they may vanish.", "The magnetic order is undecided, since the lowest states are too close to rank with confidence. The spins lie 8.5 Å or more apart and hardly couple, so they would be paramagnetic at all but the lowest temperatures.", "The gap depends on the order: in r²SCAN+rVV10 and on the same k-points, another state, with opposed spins and no net moment, has a gap that is 0.06 eV wider."]}, "run_times": {"this_property": ["Our DFT code, r²SCAN+rVV10 single point with density of states (15 atoms, 5×5×5 k-mesh, 8×8×8 k-mesh for the density of states, spin-polarised): 2.4 min on 16 vCPUs (Intel Xeon)."]}}